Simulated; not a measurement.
{"formula": "La2Cu5Ge3", "space_group": "Ibam", "property": "Bader charges", "method": {"name": "r²SCAN, with Bader's analysis of the density", "program": "our DFT code", "known_error": "In our tests on over 100 crystals, our DFT code's and VASP's mean charges of an element differed by 0.01 e in the median, and by about 0.3 e at most, in perchlorates, where our DFT code's match a calculation with all the electrons."}, "notes": ["Sites are numbered by element in the order of the structure's list, and are given only where an element's atoms differ by 0.05 e or more.", "A Bader charge is not an oxidation state: in a salt it's usually smaller, and in an alloy it also counts how the atoms share the space.", "Our own script averages the atoms' charges, and gives any maximum of the density on a bond between two like atoms of a non-metal or metalloid to those atoms.", "Electrons between the atoms, as in an electride, count as an atom's unless the density has a maximum there."], "structure": {"cell": {"a": 9.883, "b": 11.932, "c": 6.049}, "sites": [["La", "8j", 0.2502, 0.3755, 0], ["Cu", "4a", 0, 0, 0.25], ["Cu", "8g", 0, 0.245, 0.25], ["Cu", "8j", 0.1235, 0.6235, 0], ["Ge", "4b", 0.5, 0, 0.25], ["Ge", "8j", 0.1319, 0.1272, 0]], "relaxed_in": "r²SCAN", "starting_structure": "a calculated one from the Alexandria database"}, "values": {"mean_charges_e": {"La": 1.56, "Cu": -0.27, "Ge": -0.58}, "charges_of_unlike_sites_e": {"Cu1": -0.18, "Cu2": -0.23, "Cu3": -0.37, "Ge1": -0.45, "Ge2": -0.65}, "mean_basin_volumes_Å3": {"La": 21.3, "Cu": 15.2, "Ge": 19.9}}, "ground_state": {"method": "r²SCAN", "program": "our DFT code", "energy_above_hull_meV_per_atom": 51, "magnetic_order": "none"}, "run_times": {"this_property": ["Our DFT code, r²SCAN single point with Bader charges (20 atoms, 288 k-points): 34 s on 16 vCPUs (Intel Xeon)."]}}